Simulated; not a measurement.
{"formula": "TlZnScCl6", "space_group": "P-31c", "property": "orbital make-up of the electronic states", "method": {"name": "r²SCAN+rVV10, with Löwdin's projections of the states", "program": "our DFT code", "known_error": "In our tests on 61 crystals, our DFT code and VASP agreed within 0.05 eV on a centre and 1 point on a share nine times in ten, but another choice of orbitals often changes a share by 10 to 60% of itself, and typically moves a centre by 0.1 eV, or by 0.3 for an early metal's d and 0.7 for a metal's p."}, "notes": ["Our DFT code projects the states on free atoms' orbitals, made orthogonal by Löwdin's method, and our own script averages over energy, so counts and shares are approximate.", "A shell's centre is the mean energy of the middle 80% of its filled states, over all its element's atoms, and its marks are the means around their 10% and 90% points. Its count includes its share of the bonds, so a formally empty shell has one too.", "In our tests against measurement (in arXiv:1505.05245 and arXiv:2007.11150), r²SCAN put the d states of Zn and Cd 1.6 to 3.2 eV too high.", "Energies are from the valence-band top, and states are counted down to −17 eV. A shell may have gaps between its marks, so its centre is a mean and needn't be a level. Weight in a distant band can pull a mark far out, and the centre too.", "The shares of the highest filled and the lowest empty state are means over any states that are degenerate with them. Those within 0.3 eV can differ, since a flatter band nearby can outweigh that state.", "The rest of the states lies in shells that aren't named, such as most elements' outer s, or in no orbital, as between the atoms. Most metals' empty p shells aren't projected on, so their neighbours' counts and shares take in part of that weight.", "The d shell of Sc is wide enough to take in part of the neighbours' states, so its weight in the filled states can be too high.", "These states are calculated without spin–orbit coupling, which would split Tl 6p.", "The remaining notes are on the crystal's structure and ground state.", "The gap of a halide in r²SCAN+rVV10 is typically 25 to 35% too narrow, by our tests."], "values": {"filled_shells": {"Tl 6s": {"electrons_per_atom": 2.0, "centre_eV": -2.7, "lower_mark_eV": -4.6, "upper_mark_eV": -0.3}, "Tl 6p": {"electrons_per_atom": 0.7, "centre_eV": null, "lower_mark_eV": null, "upper_mark_eV": -1.4}, "Zn 3d": {"electrons_per_atom": 10.0, "centre_eV": -5.42, "lower_mark_eV": -5.6, "upper_mark_eV": -4.4}, "Sc 3d": {"electrons_per_atom": 1.5, "centre_eV": null, "lower_mark_eV": null, "upper_mark_eV": -1.4}, "Cl 3p": {"electrons_per_atom": 5.5, "centre_eV": -2.08, "lower_mark_eV": -3.8, "upper_mark_eV": -0.9}}, "shares_within_0.3_eV_of_the_valence_band_top_percent": {"Cl 3p": 65, "Tl 6s": 29, "Zn 3d": 2, "Sc 3d": 2, "the rest": 1}, "shares_within_0.3_eV_of_the_conduction_band_bottom_percent": {"Sc 3d": 80, "Cl 3p": 7, "Tl 6p": 1, "the rest": 12}, "shares_of_the_highest_filled_state_percent": {"Cl 3p": 66, "Tl 6s": 29, "Zn 3d": 3, "Sc 3d": 1, "the rest": 1}, "shares_of_the_lowest_empty_state_percent": {"Sc 3d": 74, "Cl 3p": 3, "Tl 6p": 2, "the rest": 20}}, "structure": {"cell": {"a": 6.421, "c": 13.852}, "sites": [["Tl", "2b", 0, 0, 0], ["Zn", "2c", "1/3", "2/3", 0.25], ["Sc", "2d", "2/3", "1/3", 0.25], ["Cl", "12i", 0.0039, 0.375, 0.1474]], "relaxed_in": "r²SCAN+rVV10", "starting_structure": "a calculated one from the Alexandria database"}, "ground_state": {"method": "r²SCAN+rVV10", "program": "our DFT code", "energy_above_hull_meV_per_atom": 32, "magnetic_order": "none"}, "notes_on_the_results": {"notes": ["Part of Tl 6p lies far down, among the s bands, which pull its lower mark down to −14.5 eV, and can pull its centre too, which comes out at −5.38 eV, so neither is given as a value.", "Part of Sc 3d lies far down, among the s bands, which pull its lower mark down to −11.7 eV, and can pull its centre too, which comes out at −3.18 eV, so neither is given as a value."]}, "run_times": {"this_property": ["Our DFT code, r²SCAN+rVV10 single point with density of states (18 atoms, 75 k-points, 400-point k-mesh for the density of states): 31 s on 16 vCPUs (Intel Xeon)."]}}